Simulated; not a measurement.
{"material": "amorphous Hf₈₀Ta₁₅Zr₅ oxide", "nominal_atomic_percent": {"Hf": 26.02, "O": 67.48, "Ta": 4.88, "Zr": 1.63}, "how_its_cells_were_made": "The learned potential PET-MAD-S 1.6 cooled 6 melts of about 100 atoms (starting temperature 4000 to 4500 K) at 87 to 99 K/ps, with its pressure corrected to DFT's, to 45% of their starting temperature, and then to 300 K in a few ps. VASP, in r²SCAN+rVV10 without spin, then relaxed each glass's atoms and volume at 0 K. Springs kept the hot anions from pairing. So fast a quench leaves more disorder than a real glass has, and the composition may really crystallise or unmix.", "cell": "Number 4 of 6. One cell's values scatter about the glass's.", "atoms_in_the_cell": {"Hf": 26, "O": 69, "Ta": 6, "Zr": 1}, "structure": {"method": "A learned potential's quench, last relaxed in r²SCAN+rVV10 by our DFT code.", "cubic_cell_side_angstrom": 10.746, "positions_angstrom": {"Hf": [[1.09, 1.33, 5.46], [1.89, 7.26, 2.11], [4.13, 6.34, 5.1], [2.17, 3.5, 2.41], [8.6, 10.56, 4.67], [4.91, 2.68, 10.68], [8.1, 4.48, 0.34], [7.36, 10.74, 0.51], [9.2, 7.79, 2.68], [2.42, 7.82, 8.5], [7.17, 2.37, 2.71], [5.79, 8.6, 2.49], [5.61, 3.63, 5.34], [9.65, 7.97, 7.58], [0.53, 10.73, 2.09], [7.81, 2.58, 8.16], [10.6, 4.21, 7.8], [8.54, 4.82, 5.39], [10.59, 2.71, 0.19], [2.73, 5.02, 10.25], [4.69, 9.72, 6.04], [5.0, 5.37, 2.02], [10.34, 6.67, 10.48], [1.49, 9.04, 5.35], [5.62, 5.15, 8.68], [7.27, 7.66, 5.68]], "O": [[1.34, 10.18, 0.26], [0.36, 1.43, 9.35], [7.59, 0.45, 2.93], [6.84, 9.42, 9.76], [9.55, 0.05, 0.38], [10.23, 4.74, 0.38], [4.0, 2.73, 6.25], [2.84, 0.57, 1.9], [9.31, 3.39, 9.33], [5.27, 7.77, 5.96], [3.28, 6.0, 8.51], [5.42, 2.05, 3.91], [7.44, 0.94, 9.38], [4.65, 5.11, 6.7], [1.42, 10.45, 3.86], [9.42, 6.09, 3.99], [2.96, 5.55, 1.65], [3.01, 8.57, 6.7], [0.07, 7.89, 1.31], [1.32, 2.91, 6.71], [4.9, 6.98, 3.29], [2.34, 5.34, 5.85], [3.93, 1.03, 10.2], [9.07, 3.36, 6.8], [8.58, 6.41, 6.68], [4.82, 9.81, 3.89], [4.06, 3.57, 8.85], [5.28, 10.0, 1.08], [9.0, 7.92, 9.68], [7.55, 3.29, 4.47], [8.54, 6.47, 1.03], [6.67, 5.68, 5.11], [4.08, 3.22, 1.73], [10.58, 4.91, 5.88], [2.51, 7.27, 4.25], [2.3, 2.3, 4.01], [7.81, 1.04, 6.83], [1.7, 6.73, 10.51], [0.81, 10.42, 6.54], [5.31, 10.48, 7.76], [1.14, 5.07, 3.23], [3.4, 9.02, 9.62], [0.49, 1.96, 1.99], [6.22, 1.63, 1.03], [6.79, 9.86, 5.74], [7.64, 8.84, 1.3], [0.39, 7.81, 3.7], [3.14, 8.62, 1.69], [8.72, 2.7, 1.22], [7.43, 8.21, 3.7], [4.76, 4.94, 10.67], [10.5, 6.11, 8.49], [9.2, 8.87, 5.64], [0.61, 8.67, 8.86], [9.31, 10.08, 8.28], [0.61, 7.47, 6.34], [4.43, 4.63, 3.98], [1.6, 4.13, 8.75], [6.72, 4.31, 1.85], [7.54, 5.71, 9.54], [3.18, 0.23, 5.51], [9.69, 9.79, 3.02], [5.88, 7.04, 1.05], [6.62, 3.45, 9.78], [6.58, 3.82, 7.21], [9.99, 1.23, 4.8], [1.75, 3.45, 0.43], [5.66, 7.12, 9.11], [7.55, 8.39, 7.61]], "Ta": [[7.09, 7.55, 10.3], [7.17, 10.27, 7.89], [3.47, 10.2, 0.37], [2.98, 3.97, 7.2], [10.63, 10.41, 9.59], [0.73, 6.13, 4.77]], "Zr": [[3.8, 0.85, 3.64]]}}, "density": {"method": "The volume that VASP's r²SCAN+rVV10 gave after the learned potential's quench.", "known_error": "It was 4% from the measured density (root mean square) in 45 oxide glasses and dense films.", "g_per_cm3": 9.26}, "thermal_conductivity": {"method": "Calculated by the harmonic theory of Allen and Feldman, in r²SCAN+rVV10 without spin, by our plane-wave PAW DFT code. That relaxed the cell's atoms again at its volume, to 0.003 eV/Å, and found its force constants by perturbation theory, at 500 eV and Γ. They were interpolated to 4×4×4 wavevectors, with the long-ranged forces of the Born charges. A mode's diffusivity sums its couplings to the others by the heat flux, and we gave that sum's delta function a Gaussian's standard deviation of 1.1 meV, which is four spacings of the lower half of the modes. The modes have Bose–Einstein statistics, and the structure is frozen at every temperature. Anharmonicity, the long free paths of sound waves, any electrons' heat and a film's interfaces are left out.", "known_error": "It usually reads low, and it failed its check on films. For about 55 bulk oxide glasses at room temperature, it gave a median 0.8 of the measured value, and 0.65 to 1.1 for eight in ten. About a quarter of those were measured as diffusivities, which we multiplied by our own heat capacities. For 19 oxide and nitride films the median was 0.8 too, but that range was 0.5 to 1.6, and it predicted the changes between one laboratory's films no better than assuming none. In–Zn and In–Ga–Zn oxides read 0.45 to 0.75, and no oxide of Hf or Zr could be checked. Other temperatures are nearly unchecked, and the cold values can be much lower still, as Si₃N₄'s was at 100 K.", "at_300_k_w_per_m_k": 0.815, "along_x_y_and_z_at_300_k_w_per_m_k": [0.823, 0.81, 0.811], "by_temperature_w_per_m_k": {"100 K": 0.393, "150 K": 0.545, "200 K": 0.663, "250 K": 0.751, "300 K": 0.815, "400 K": 0.896, "500 K": 0.942, "600 K": 0.969}}, "dielectric_response": {"method": "Perturbation theory in r²SCAN+rVV10 by our DFT code, on a shifted 2×2×2 mesh, with the ions' part from the harmonic modes at Γ. One soft mode can dominate that part in a cell.", "known_error": "These weren't themselves checked against measurements. In 356 oxide cells both constants were a median 2% above those of a method in VASP, whose static constant erred by about 25% against measured oxides. That one was 1.6 to 1.8 times too high for five of nine films with much La or Zr, and only 0.4 to 0.6 of the four highest measured constants, those of Nb₂O₅, SrTa₂O₆, LaLuO₃ and a bismuth borate.", "electronic_dielectric_constant": 4.49, "static_dielectric_constant": 18.8, "mean_born_charges_e": {"Hf": 5.0, "O": -2.48, "Ta": 5.98, "Zr": 5.04}}, "run_times": ["r²SCAN+rVV10 relaxation, perturbation theory with a field and Allen–Feldman sums in our DFT code (102 atoms): 693 s on 16 vCPUs (AMD EPYC)."]}